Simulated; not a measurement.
{"formula": "CoZnSn", "space_group": "Pnma", "property": "magnetic ground state among collinear orders", "method": {"name": "r²SCAN", "program": "dft", "known_error": "On metals of V to Ni other than oxides and halides in our tests, it told rightly whether a magnet has a net moment or is an antiferromagnet in 82 of 96, made strong magnets' net moments 14% too large on average, and gave moments to 13 of 22 that have no magnetic order. Its competing phases and elements may have used any of our builds. Put on one zero, their energies agreed within 0.13 meV per atom in nine of ten, but about one magnetic run in fifty ended in another state."}, "notes": ["The moments are spins alone, and a site's is that within a sphere whose radius is about 0.4 of its atom's shortest bond.", "The values with spin–orbit coupling rest on a further run, with no atom moved and the spins started along c. All the others leave it out.", "r²SCAN puts the magnetic metals Cr, Fe and Co too low in energy beside many of their compounds, so one that has been made can seem unstable, most of all where that element is among its competing phases. r²SCAN puts grey tin, the reference for Sn, about 0.1 eV per atom too far below white tin, the metal (against the real difference in Mehl et al., arXiv:2010.07168). So a metal's formation energy can be about 0.1 eV too high for each Sn atom, as our fit to measured intermetallics also finds, with a wide scatter. That changes its energy above the hull only where elemental Sn is a competing phase.", "Plain r²SCAN's moments in the antiferromagnetic metals that we tested were about right where the measured ones are large, but 1 to 2 μB too high where those are about 2 μB or less. Plain r²SCAN also gives moments, small or large, to many metals that have no magnetic order."], "caution": "Some of these results are doubtful; see the notes after them.", "structure": {"cell": {"a": 8.157, "b": 4.166, "c": 5.91}, "sites": [["Co", "4c", 0.1107, 0.25, 0.002], ["Zn", "4c", 0.3659, 0.25, 0.248], ["Sn", "4c", 0.3628, 0.25, 0.7565]], "relaxed_in": "r²SCAN", "starting_structure": "a calculated one from the Alexandria database"}, "values": {"magnetic_order": "antiferromagnetic", "kind_of_order_is_decided_in_this_method": true, "net_moment_μB_per_formula_unit": 0.0, "site_moments_μB": {"Co": [0.76, -0.76]}, "with_spin_orbit": {"sizes_of_spin_moments_μB": {"Co": 0.74}}, "without_it_on_the_same_k_points": {"sizes_of_spin_moments_μB": {"Co": 0.75}}, "list_of_orders": [{"order": "the ground state's order (spins opposed in all of the Co–Co pairs at 2.76 Å, none at 5.02 Å and none at 5.04 Å)", "energy_meV_per_magnetic_atom": -7.2}, {"order": "spins opposed in half of the Co–Co pairs at 2.76 Å, none at 5.02 Å and all at 5.04 Å (0.5 μB on Co)", "energy_meV_per_magnetic_atom": -3.2}, {"order": "spins opposed in half of the Co–Co pairs at 2.76 Å, half at 5.02 Å and half at 5.04 Å (0.5 μB on Co)", "energy_meV_per_magnetic_atom": -2.9}, {"order": "spins opposed in half of the Co–Co pairs at 2.76 Å, all at 5.02 Å and none at 5.04 Å (0.3 μB on Co)", "energy_meV_per_magnetic_atom": -0.1}, {"order": "no moments", "energy_meV_per_magnetic_atom": 0}]}, "ground_state": {"method": "r²SCAN", "program": "dft", "energy_above_hull_meV_per_atom": 81}, "notes_on_the_results": {"notes": ["By their coarse meshes of k-points, the list's energies can be several meV off.", "Spins are opposed in all of the Co–Co pairs at 2.76 Å. The spins form alternating (010) layers, 2.1 Å apart. DFT often gives a metal weak moments that the real one lacks, so this one's may not be real.", "This is the lowest state found from 15 collinear starts. The list's distances and energies, per Co, are from rougher runs with fewer k-points, on the structure relaxed from parallel spins. With the two compared states relaxed and with the full k-points, this state lies 6.3 meV per Co below the state without moments."]}}